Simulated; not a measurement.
{"formula": "(NH4)2Mn3(P2O7)2·2H2O", "space_group": "P2_1/c", "property": "magnetic ordering temperature, exchange couplings and magnons", "method": {"name": "r²SCAN+U+rVV10 (U = 1.7 eV on Mn) fit to collinear orders' energies, with a classical Monte Carlo", "program": "The DFT code and UppASD 6.0.2", "known_error": "On oxides and fluorides with a U it was mostly too low, and came within a quarter of the measured ordering temperature for 7 of 9 in our first test but only 1 of 11 in a second, where it gave 0.1 to 2 times the measured one, and it was far too high for a ferromagnetic iodide."}, "notes": ["These values belong to the calculated collinear order, which may well not be the real one, and another order would have others.", "The couplings are from the energies of collinear orders, with the relaxed crystal held. 15 runs were made, in cells of up to 148 atoms. The k-meshes have 9 to 18 points.", "The Curie–Weiss temperature is much rougher than an ordering temperature, and can have the wrong sign where couplings compete.", "A coupling's neighbours are the number of such pairs that an atom of its first site has, on average.", "With the same couplings, quantum spins S would have mean-field and Curie–Weiss temperatures (S + 1)/S times as large as these classical ones.", "With a U the couplings and magnons may still be too strong. Classical spins order too low, which can hide that in the temperature.", "An element's sites are numbered as they come in the structure.", "The remaining notes are on the crystal's structure and ground state.", "In our tests on oxides of divalent Mn or Ni, the gap in r²SCAN with a U was mostly too narrow, by up to 1.8 eV.", "r²SCAN+U+rVV10 can choose the wrong magnetic order, or give one to a crystal that really has none."], "caution": "Some of these results are doubtful; see the notes after them.", "values": {"curie_temperature_K": 2.6, "mean_field_temperature_K": 13, "curie_weiss_temperature_K": -14, "model_keeps_the_order": true, "magnon_bandwidth_meV": 1.6, "mean_spins_with_what_they_induce_μB": {"Mn1": 5.0, "Mn2": 5.0}, "chief_couplings": [{"pair": "Mn1–Mn2", "distance_Å": 3.24, "neighbours": 2, "spins": "opposed", "J_meV": -1.95}, {"pair": "Mn1–Mn2", "distance_Å": 4.85, "neighbours": 2, "spins": "opposed", "J_meV": -0.69}, {"pair": "Mn1–Mn2", "distance_Å": 5.19, "neighbours": 2, "spins": "opposed", "J_meV": -0.05}, {"pair": "Mn1–Mn2", "distance_Å": 5.42, "neighbours": 2, "spins": "opposed", "J_meV": 0.03}, {"pair": "Mn2–Mn2", "distance_Å": 3.45, "neighbours": 1, "spins": "parallel", "J_meV": 0.64}, {"pair": "Mn2–Mn2", "distance_Å": 5.05, "neighbours": 2, "spins": "parallel", "J_meV": -0.12}, {"pair": "Mn1–Mn1", "distance_Å": 6.26, "neighbours": 4, "spins": "parallel", "J_meV": -0.34}]}, "structure": {"cell": {"a": 9.343, "b": 8.236, "c": 9.431, "beta": 99.05}, "sites": [["N", "4e", 0.4306, 0.2369, 0.0225], ["H", "4e", 0.2231, 0.033, 0.7436], ["H", "4e", 0.352, 0.1917, 0.5547], ["H", "4e", 0.3805, -0.0079, 0.714], ["H", "4e", 0.4334, 0.1253, 0.0745], ["H", "4e", 0.4111, 0.2192, 0.9144], ["H", "4e", 0.4678, 0.7094, 0.9473], ["Mn", "2a", 0, 0, 0], ["Mn", "4e", 0.1379, 0.6394, 0.0023], ["P", "4e", 0.0993, 0.2001, 0.2887], ["P", "4e", 0.3016, 0.5568, 0.7331], ["O", "4e", 0.0054, 0.2048, 0.1413], ["O", "4e", 0.0432, 0.0787, 0.3886], ["O", "4e", 0.133, 0.1356, 0.8576], ["O", "4e", 0.186, 0.6243, 0.615], ["O", "4e", 0.255, 0.1311, 0.2584], ["O", "4e", 0.2785, 0.5034, 0.1679], ["O", "4e", 0.3041, 0.642, 0.8764], ["O", "4e", 0.4498, 0.5419, 0.6898]], "relaxed_in": "r²SCAN+U+rVV10 (U = 1.7 eV on Mn)", "starting_structure": "a measured one from the Crystallography Open Database"}, "ground_state": {"method": "r²SCAN+U+rVV10", "program": "dft", "energy_above_hull_meV_per_atom": 0, "magnetic_order": "ferrimagnetic", "kind_of_order_is_decided_in_this_method": false}, "notes_on_the_results": {"notes": ["They are fitted to E = −Σ J e·e over pairs of unit vectors, so a positive J favours parallel spins. There are 8 couplings, out to 7.2 Å, which take in those of longer bonds. Of the couplings, 1 is too small to tell from none, and taken as none. The fit has no separate term for 3 bonds within that reach, the shortest at 6.47 Å, so their couplings are either missing or taken in by others. The fit misses the energies by 0.01 meV per spin, where those energies span 3.5 meV per spin.", "All of one atom's couplings add up to: Mn1 +3.96, Mn2 +3.04 meV. In such a sum each counts as positive where it favours this order. In the model, parallel spins lie 3.5 meV per spin above this order, with the structure held.", "In the model this order is stable against every small turn, so no spiral, canting or other order lies lower.", "In one direction its order has next to no stiffness, since its layers or chains are hardly coupled or since couplings cancel, and a lone layer or chain of such spins never quite orders. So the Monte Carlo's figure is only an estimate: the temperature at which the order spreads across the finite sample that was simulated, or across one of its layers. Whether and where the real crystal orders would depend on its anisotropy and on quantum fluctuations, which are left out. In a ferrimagnet the Curie–Weiss temperature describes only the susceptibility far above the transition, and says little about the transition itself.", "The magnons are from linear spin-wave theory without anisotropy, and some spins twist almost freely, at least in one direction, so no stiffness is given for the long waves.", "The remaining notes are on the crystal's structure and ground state.", "The magnetic order is undecided, since the lowest states are too close to rank with confidence."]}, "run_times": {"this_property": ["r²SCAN+U+rVV10 single point, 15 runs (spin-polarised): from 18 s (74 atoms, 18 k-points) to 46 s (148 atoms, 9 k-points) on 16 vCPUs, summing to 7.8 min.", "UppASD, classical Heisenberg Monte Carlo temperature scan with the model's ground state and spin waves (6 spins and 26 couplings per cell, supercells of some thousands of spins): 65 s on 16 vCPUs (AMD EPYC).", "Together these used 2.4 vCPU-hours."]}}